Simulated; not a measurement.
{"material": "amorphous Al₅₈Si₂₉B₁₃ oxide", "family": "silicate glasses and oxynitrides", "design": {"base": "Al", "second": "B", "second_percent": 13, "third": "Si", "third_percent": 29, "fourth": null, "fourth_percent": 0, "nitrogen": 0}, "nominal_atomic_percent": {"Al": 21.93, "B": 4.91, "O": 62.19, "Si": 10.96}, "method": "One cell of this glass, which learned potentials quenched from the melt and DFT then relaxed. One cell's values scatter about the glass's. Springs kept the hot anions from pairing. So fast a quench leaves more disorder than a real glass has, and the composition may really crystallise or unmix. VASP then calculated the cells in r²SCAN+rVV10 at one k-point, without spin. A cell counts as relaxed if no force is over 0.15 eV/Å. A learned potential proposes how the ions follow a strain or a field, and directions in which it slides are pinned. That can leave one cell's modulus a fifth too high. The moduli are Voigt's averages, an upper bound. Neighbours are counted within 1.32 times the cation's usual distance to its three nearest anions, and their means are over the cations. The mean bond length averages each kind of bond's median. The formation energy is from the elements' crystals and molecules, whose runs had their own cutoff and k-meshes, with no correction. The electrons' responses are plain r²SCAN's. The spectrum is of independent electrons on a finer mesh, with the empty bands raised by HSE06's shift. Tauc's line is fitted where α is 30,000 to 200,000 per cm, and no gap is given where it ends well below the cells' lowest transitions. The index is at 633 nm, from ε∞ in a finite field, with that spectrum's dispersion.", "check_against_measurements": {"summary": "Against measurements on dense films and bulk glasses of oxides and oxynitrides, this method's mean error, and its root-mean-square error in a change, were: density 1% low and 5% (45 cases); Young's modulus 18% low and 21% (29 cases); index 1% high and 3% (34 cases); dielectric constant κ 3% low and 37% (76 cases); Tauc gap 13% low and 23% (31 cases, and 1 with no value). Over amorphous materials of all sorts, they were 1% high and 2% for 50 bond lengths, and 1% high and 13% for 53 coordination numbers. No formation energy or thermal conductivity was compared.", "properties": {"density": {"bar": "met", "least_change_taken_as_resolved": "12%"}, "Young's modulus": {"bar": "missed, with an error in a change of 21% (23% among films), against a bar of 11% and 64% for predicting no change", "least_change_taken_as_resolved": "26%"}, "refractive index": {"bar": "missed, with an error in a change of 4.1% among films, against a bar of 3.5% and 19% for predicting no change", "least_change_taken_as_resolved": "7%"}, "dielectric constant κ": {"bar": "missed, with an error in a change of 37% (45% among films), against a bar of 15% and 90% for predicting no change", "least_change_taken_as_resolved": "57%"}, "Tauc gap": {"bar": "missed, with an error in a change of 23%, against a bar of 9% and 39% for predicting no change", "least_change_taken_as_resolved": "26%"}, "mean bond length": {"bar": "missed, with an error in a change of 2.7% among films, against a bar of 2% and 22% for predicting no change", "least_change_taken_as_resolved": "4%"}, "mean coordination number": {"bar": "missed, with an error in a change of 13% (15% among films), against a bar of 10% and 69% for predicting no change", "least_change_taken_as_resolved": "17%"}}}, "atoms_in_the_cell": {"Al": 21, "B": 5, "O": 61, "Si": 11}, "density_g_per_cm3": 2.841, "mean_coordination": 4.135, "mean_bond_length_angstrom": 1.717, "formation_energy_ev_per_atom": -3.006, "static_dielectric_constant": 6.696, "refractive_index": 1.616, "tauc_gap_ev": 6.299, "electronic_dielectric_constant": 2.578, "hse06_gap_between_levels_at_gamma_ev": 5.761, "failures": ["It gave no elastic constants. They came out unstable, which this method's noise can cause."], "structure_from_the_learned_potential": {"cubic_cell_side_angstrom": 10.381, "positions_angstrom": {"Al": [[5.181, 9.676, 4.237], [7.159, 7.137, 0.603], [0.974, 9.988, 1.418], [0.487, 7.385, 3.201], [7.917, 1.334, 8.408], [1.362, 3.505, 3.566], [7.776, 0.706, 5.725], [1.052, 4.414, 6.756], [3.271, 8.112, 1.877], [5.154, 2.938, 10.173], [7.744, 1.55, 0.663], [3.954, 8.569, 7.254], [0.222, 2.301, 9.097], [6.106, 1.543, 3.115], [6.313, 4.327, 1.824], [2.657, 2.005, 5.828], [3.523, 0.713, 1.816], [5.303, 10.248, 10.296], [9.219, 3.637, 4.566], [4.323, 3.843, 7.243], [6.881, 7.888, 5.715]], "B": [[3.796, 5.439, 0.635], [8.082, 3.361, 6.725], [9.079, 9.368, 4.581], [6.435, 9.399, 1.907], [1.799, 9.951, 8.908]], "O": [[9.217, 7.132, 6.592], [6.472, 6.163, 9.772], [7.645, 3.041, 7.914], [0.451, 9.03, 6.586], [6.64, 0.839, 7.141], [9.541, 6.3, 2.923], [0.497, 4.149, 5.033], [9.139, 0.401, 4.357], [5.455, 3.345, 3.129], [6.839, 6.677, 7.198], [9.132, 0.627, 7.129], [0.175, 7.659, 8.841], [7.307, 6.726, 4.526], [4.808, 4.469, 0.768], [8.835, 7.409, 0.381], [4.454, 0.703, 3.311], [1.134, 2.953, 0.002], [8.003, 4.361, 3.534], [8.403, 4.663, 6.303], [1.007, 0.704, 8.327], [6.462, 0.705, 4.57], [1.886, 0.828, 2.24], [6.337, 8.86, 3.106], [2.636, 3.52, 6.829], [6.438, 8.736, 0.691], [2.97, 3.016, 4.272], [8.866, 5.667, 8.743], [3.407, 7.332, 6.1], [6.991, 5.984, 1.995], [4.692, 10.272, 8.607], [1.131, 6.143, 6.994], [2.765, 5.008, 10.234], [4.394, 1.548, 0.509], [5.397, 8.881, 5.867], [9.069, 1.708, 9.776], [4.024, 1.092, 6.384], [7.97, 1.902, 2.494], [9.922, 8.595, 3.995], [4.86, 7.796, 8.502], [6.405, 0.396, 1.673], [1.168, 1.116, 5.767], [6.761, 3.086, 0.624], [10.224, 2.534, 3.384], [1.457, 8.33, 1.999], [1.76, 6.649, 4.102], [8.06, 9.203, 5.505], [4.765, 5.191, 8.119], [3.997, 9.512, 1.076], [6.823, 0.767, 9.709], [4.906, 2.557, 8.392], [0.274, 5.517, 0.211], [4.09, 5.515, 4.151], [2.494, 9.219, 8.033], [8.289, 2.523, 5.625], [1.578, 9.839, 10.197], [3.829, 8.213, 3.629], [3.886, 6.617, 1.248], [5.113, 3.632, 5.712], [1.672, 4.372, 2.145], [0.114, 3.356, 7.742], [9.717, 0.215, 1.747]], "Si": [[9.381, 1.213, 2.944], [0.325, 7.514, 7.221], [8.36, 5.969, 7.271], [4.413, 3.943, 4.316], [1.411, 4.419, 0.556], [5.648, 6.45, 8.457], [9.775, 6.581, 9.782], [5.088, 1.055, 7.595], [3.26, 6.939, 4.57], [8.044, 5.975, 3.334], [0.345, 0.254, 6.855]]}}, "structure_relaxed_by_dft": {"cubic_cell_side_angstrom": 10.365, "positions_angstrom": {"Al": [[5.166, 9.675, 4.237], [7.139, 7.129, 0.608], [0.954, 9.952, 1.431], [0.489, 7.359, 3.198], [7.904, 1.325, 8.394], [1.355, 3.528, 3.567], [7.771, 0.702, 5.71], [1.063, 4.402, 6.759], [3.269, 8.092, 1.877], [5.147, 2.915, 10.148], [7.728, 1.532, 0.667], [3.961, 8.589, 7.271], [0.219, 2.291, 9.092], [6.102, 1.554, 3.112], [6.298, 4.323, 1.802], [2.662, 1.995, 5.792], [3.506, 0.712, 1.811], [5.28, 10.211, 10.266], [9.196, 3.649, 4.577], [4.323, 3.824, 7.228], [6.859, 7.883, 5.708]], "B": [[3.789, 5.431, 0.621], [8.058, 3.351, 6.72], [9.071, 9.346, 4.57], [6.424, 9.394, 1.901], [1.789, 9.941, 8.909]], "O": [[9.238, 7.107, 6.56], [6.47, 6.146, 9.763], [7.626, 3.035, 7.912], [0.462, 9.02, 6.571], [6.638, 0.833, 7.125], [9.525, 6.277, 2.925], [0.497, 4.154, 5.039], [9.131, 0.402, 4.351], [5.444, 3.348, 3.114], [6.841, 6.69, 7.191], [9.119, 0.624, 7.118], [0.174, 7.655, 8.828], [7.288, 6.715, 4.528], [4.798, 4.452, 0.744], [8.815, 7.415, 0.388], [4.449, 0.71, 3.296], [1.126, 2.946, 0.017], [7.974, 4.349, 3.536], [8.381, 4.654, 6.287], [1.008, 0.714, 8.317], [6.454, 0.706, 4.562], [1.873, 0.798, 2.261], [6.326, 8.851, 3.1], [2.641, 3.501, 6.808], [6.412, 8.726, 0.68], [2.966, 3.022, 4.254], [8.856, 5.667, 8.725], [3.399, 7.36, 6.109], [6.971, 5.977, 1.994], [4.685, 10.225, 8.562], [1.165, 6.127, 6.999], [2.75, 5.011, 10.2], [4.37, 1.531, 0.491], [5.389, 8.882, 5.866], [9.052, 1.693, 9.766], [4.02, 1.067, 6.347], [7.957, 1.912, 2.5], [9.917, 8.582, 3.974], [4.853, 7.776, 8.504], [6.407, 0.409, 1.669], [1.174, 1.109, 5.746], [6.745, 3.066, 0.622], [10.211, 2.548, 3.382], [1.452, 8.293, 1.987], [1.762, 6.641, 4.109], [8.053, 9.183, 5.501], [4.784, 5.172, 8.089], [3.988, 9.494, 1.077], [6.794, 0.766, 9.685], [4.888, 2.533, 8.37], [0.259, 5.513, 0.22], [4.093, 5.524, 4.167], [2.482, 9.204, 8.037], [8.275, 2.51, 5.618], [1.556, 9.835, 10.198], [3.823, 8.218, 3.627], [3.885, 6.603, 1.247], [5.117, 3.613, 5.698], [1.68, 4.388, 2.145], [0.117, 3.348, 7.74], [9.687, 0.211, 1.745]], "Si": [[9.372, 1.224, 2.94], [0.352, 7.5, 7.208], [8.358, 5.969, 7.248], [4.411, 3.946, 4.307], [1.405, 4.421, 0.556], [5.651, 6.437, 8.444], [9.755, 6.581, 9.772], [5.082, 1.041, 7.564], [3.26, 6.948, 4.581], [8.021, 5.963, 3.334], [0.352, 0.259, 6.844]]}}, "run_times": ["melt and quench on the learned potential PET-MAD-S 1.6 (with VASP's single points, to correct its pressure), 6 runs (98 to 103 atoms): 5,914 to 6,468 s each on 4 vCPUs (AMD EPYC).", "r²SCAN+rVV10 relaxation in VASP, 6 runs (98 to 103 atoms): 187 to 350 s each on 16 vCPUs (AMD EPYC, Intel Xeon).", "r²SCAN response to a field in VASP, 4 runs (98 to 103 atoms): 509 to 1,996 s each on 16 vCPUs (AMD EPYC, Intel Xeon).", "r²SCAN response to a field in VASP (again, by damped steps, as the Born charges had missed their sum rule) (98 atoms): 1,725 s on 16 vCPUs (AMD EPYC).", "r²SCAN+rVV10 force constants in VASP, 4 runs (98 to 103 atoms): 390 to 601 s each on 16 vCPUs (AMD EPYC, Intel Xeon).", "r²SCAN+rVV10 elastic constants in VASP, 5 runs (98 to 103 atoms): 752 to 2,762 s each on 16 vCPUs (AMD EPYC, Intel Xeon).", "HSE06 levels in VASP, 4 runs (98 to 103 atoms): 95 to 127 s each on 16 vCPUs (AMD EPYC, Intel Xeon).", "r²SCAN optical spectrum in VASP, 4 runs (98 to 103 atoms): 348 to 557 s each on 16 vCPUs (AMD EPYC, Intel Xeon).", "r²SCAN+rVV10 elastic constants in VASP, with no result: 677 s on 16 vCPUs (AMD EPYC)."]}